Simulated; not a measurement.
{"subject": "Segregation of Si in place of Al to the coincidence interface of Al3Sc(111) with Ti(0001)", "series": ["Guests in place of Al at the coincidence interface of Al3Sc(111) with Ti(0001), in which the guest changes", "Si in place of Al at the interfaces of Al3Sc (L12), in which the other material or the faces that meet changes"], "method": "Plane-wave PAW r²SCAN, at a cutoff of 360 eV, with no spin–orbit coupling, zero-point energy or entropy. The periodic cell has 120 sites and one guest for every 0.87 nm² of the interface, 10.0 Å from its images. Its size is fixed, and its second interface, whose atoms are held, is 14.2 Å away across the Al3Sc. The learned potential PET-MAD proposed forms at the interface from 24 starts. r²SCAN relaxed 3 of those forms, mostly the likeliest to be lowest. The perfect crystal, in a cell of 108 sites, was searched likewise. Throughout, the perfect crystal included, the guest replaces one Al atom. It may prefer another sort of site, which isn't compared here. A guest beside a vacancy wasn't tried, and a large one may lie lower there. Nor was it tried on the sites of the Ti or inside that, where it may lie lower. Relaxations ran to 0.015 eV/Å, looser than the program's default, on 4 k-points with a Gaussian smearing of 0.25 eV. Each energy is a single point on 27 k-points, at a smearing of 0.15 eV, with a search for lower electronic states, extrapolated to no smearing. In those the program solves a few k-points and interpolates to the rest, which isn't its default, and the search's trials take a coarser mesh. The other cells' meshes are about as dense. The other methods are such single points on r²SCAN's lowest structures, scaled to their own volume of Al3Sc: PBEsol (330 eV, lengths × 0.9961) and RPBE (330 eV, lengths × 1.0128). Neighbours are an element's atoms up to 1.25 times as far as its nearest. A Bader charge is left out where the program warned that the basins are ill-defined. A segregation energy is a form's energy less that of the guest's lowest form in the perfect crystal, so a negative one means that the interface binds it. Whether the guest would dissolve or precipitate isn't tested.", "known_errors": "In our tests on 6 cases at interfaces, twice the area moved the lowest segregation energy by 0.04 eV on average (8% of the mean size, and at most 0.11 eV), and the change in the work of separation by 0.07 eV on average (8% of the mean size, and at most 0.18 eV). Harder searches on other potentials found a form over 0.05 eV lower, in the bulk or at the interface, in none of 20 random cases, and on the faces in 4 of 20. None of those tests had a compound wire or SiO2. ", "lab_check": "Too few measurements could be compared to pass or fail our segregation energies at interfaces. Against the only one, a loosely measured enthalpy at Al's interface with Al₂O₃, r²SCAN bound the guest too weakly, by 57% of the measured size.", "clean_interface": {"method": "r²SCAN", "surface_cells_of_wire_and_partner": [1, 4], "angle_between_their_shortest_lattice_vectors_deg": 0.0, "wire_strain_percent": 0, "partner_principal_strains_percent": [-1.6, -1.6], "wire_thickness_A": 14.2, "partner_thickness_A": 9.5, "wire_atoms_in_a_full_layer": 12, "wire_atoms_added_at_the_interface": 0, "wires_outer_layers": [{"atoms": 12, "spacing_from_the_partners_first_layer_A": 2.37}], "pairs_across_the_interface": {"Al-Ti": {"shortest_A": 2.79, "within_3.37_A": {"pairs_per_nm2": 31.1, "mean_A": 2.86}}, "Sc-Ti": {"shortest_A": 3.02, "within_3.96_A": {"pairs_per_nm2": 10.4, "mean_A": 3.02}}}, "work_of_separation_J_m2": 3.39, "work_of_parting_one_layer_within_the_wire_J_m2": 2.6, "found_by": "learned potentials' searches over translations and the number of the wire's formula units, with the lowest forms relaxed in r²SCAN. The orientation and termination were chosen, and the interface was kept sharp."}, "doubts": ["Some of these results are doubtful; see the notes after them."], "in_the_perfect_crystal": [{"form": "in place of Al", "r²SCAN": {"site_without_the_guest": {"neighbours": "4 Sc at a mean 2.89 Å and 8 Al at a mean 2.89 Å", "Voronoi_volume_A3": 17.1}, "guest_to_neighbours_A": {"Sc": [2.83, 2.83, 2.83, 2.83], "Al": [2.9, 2.9, 2.9, 2.9, 2.91, 2.91, 2.91, 2.91]}, "guest_Voronoi_volume_A3": 16.8, "largest_move_of_the_host_A": 0.06, "guest_Bader_charge_e": -1.6}}], "at_the_interface": [{"form": "in place of Al, 1.2 Å from the plane", "such_places_per_nm2": 10.37, "r²SCAN": {"site_without_the_guest": {"neighbours": "3 Ti at a mean 2.86 Å, 6 Al at a mean 2.89 Å and 3 Sc at a mean 2.92 Å", "Voronoi_volume_A3": 17.1}, "guest_to_neighbours_A": {"Ti": [2.69, 2.79, 2.79], "Al": [2.71, 2.71, 2.94, 2.95, 3.14, 3.14], "Sc": [2.83, 2.83, 2.99]}, "guest_Voronoi_volume_A3": 16.6, "largest_move_of_the_host_A": 0.13, "segregation_energy_eV": -0.49}}, {"form": "in place of Al, 3.6 Å from the plane", "such_places_per_nm2": 10.37, "r²SCAN": {"site_without_the_guest": {"neighbours": "4 Sc at a mean 2.88 Å and 8 Al at a mean 2.90 Å", "Voronoi_volume_A3": 17.1}, "guest_to_neighbours_A": {"Sc": [2.76, 2.81, 2.82, 2.82], "Al": [2.86, 2.86, 2.91, 2.92, 2.94, 2.94, 2.96, 2.97]}, "guest_Voronoi_volume_A3": 16.9, "largest_move_of_the_host_A": 0.09, "segregation_energy_eV": -0.11}}], "lowest_form": {"segregation_energy_eV": {"r²SCAN": -0.49, "PBEsol": -0.43, "RPBE": -0.44}, "agreement": "The methods agree on the sign. In r²SCAN, PBEsol and RPBE the interface binds the guest. They span 0.06 eV, or 12% of the largest."}, "cohesion": {"method": "The cell is parted between its two materials by 13 Å of vacuum, with a dipole correction, and relaxed. The change in the work of separation is the guest's energy on the faces less that in its lowest form at the interface (Rice and Wang's measure), so a positive one strengthens it and a negative one embrittles it. This is ideal brittle parting, with no plasticity, and it matters only as far as the guest gathers there. r²SCAN relaxed 3 of the potential's forms on the faces. The two materials stay joined at the cell's second interface.", "lab_check": "This sort missed its lab check, of the sign of a guest's effect on adhesion. With the guest in the lowest form that counted on either face, r²SCAN (in some cases r²SCAN+rVV10) had the right sign in 12 of 13 cases where it lowers a measured adhesion, and in 6 of 11 where it raises one (3 of 11 before we found values on oxides' faces unsound, and stopped counting them). With the guest kept on the wire's face those were 9 of 13 and 9 of 11. Most of the measurements are loose, and a bare face can be far more reactive than a real one.", "doubts": ["Some of these results are doubtful; see the notes after them."], "with_the_guest_on_the_face_of_the_wire": {"form": "in place of Al, in the outermost plane of the face of Al3Sc", "r²SCAN": {"site_without_the_guest": {"neighbours": "6 Al at a mean 2.91 Å and 3 Sc at a mean 2.95 Å"}, "guest_to_neighbours_A": {"Al": [2.81, 2.81, 2.84, 2.85, 2.99, 3.0], "Sc": [2.81, 2.82, 2.91]}, "largest_move_of_the_host_A": 0.09, "guest_Bader_charge_e": -1.47, "change_in_work_function_eV": -0.02, "segregation_energy_eV": -0.55}, "change_in_work_of_separation_eV_per_guest": {"r²SCAN": -0.06, "PBEsol": -0.04, "RPBE": -0.06}, "at_this_coverage": {"r²SCAN": {"J_m2": -0.01, "percent_of_the_clean_work": -0.3}}, "agreement": "In r²SCAN and RPBE it lowers the work of separation of the interface. In PBEsol the value is within 0.05 eV of zero. They span 0.02 eV, or 33% of the largest."}, "with_the_guest_on_the_face_of_the_other_material": {"form": "1.7 Å beyond the outermost plane of the face of Ti, with one Al site left empty on the other face", "r²SCAN": {"site_without_the_guest": {"neighbours": "6 Al at a mean 2.91 Å and 3 Sc at a mean 2.95 Å"}, "guest_to_neighbours_A": {"Ti": [2.38, 2.59, 2.76, 2.92]}, "largest_move_of_the_host_A": 0.46, "change_in_work_function_eV": 0.33, "segregation_energy_eV": 0.48}, "change_in_work_of_separation_eV_per_guest": {"r²SCAN": 0.97, "PBEsol": 1.05, "RPBE": 0.86}, "at_this_coverage": {"r²SCAN": {"J_m2": 0.18, "percent_of_the_clean_work": 5.3}}, "agreement": "The methods agree on the sign. In r²SCAN, PBEsol and RPBE it raises the work of this parting, which isn't the easiest. They span 0.19 eV, or 18% of the largest."}, "notes_on_the_results": {"doubts": ["In r²SCAN, PBEsol and RPBE, on the faces, the cell without the guest is magnetic, and the guest can change its moments.", "The clean Al3Sc parts more easily within itself, so this isn't where the joint would break, and its own atoms may also gain by staying on the other face."]}}, "structure": {"about": "The lowest form at the interface, relaxed in r²SCAN, in Å, from the guest outwards. The interface is normal to z.", "cell": [[8.669, 5.005, 0.0], [-8.669, 5.005, 0.0], [-2.89, 1.668, 23.633]], "atoms": "Si 0.00 0.00 0.00; Ti 1.55 -0.90 2.01; Al -2.71 -0.03 -0.05; Al -1.33 2.36 -0.06; Ti -1.31 -0.88 2.30; Ti 0.11 1.57 2.30; Sc -1.26 -2.52 -0.18; Sc 1.56 2.35 -0.18; Al -1.32 -0.89 -2.48; Al 0.12 1.59 -2.48; Sc 1.55 -0.89 -2.40; Al 1.60 -2.70 -0.06; Al 3.14 -0.03 -0.06; Ti -2.75 1.59 2.34; Al -2.74 1.59 -2.45; Ti 3.06 1.59 2.33; Ti 0.15 -3.44 2.33; Al 0.16 -3.43 -2.45; Al 3.05 1.58 -2.45; Ti -1.31 4.07 2.14; Ti -4.19 -0.90 2.14; Ti 0.16 -1.72 4.52; Ti 1.58 0.72 4.52; Sc -4.20 2.43 -0.17; Ti -1.31 0.76 4.66; Sc -4.19 -0.91 -2.48; Sc -1.31 0.76 -4.82; Al 4.49 2.38 -0.05; Ti 4.47 -0.89 2.33; Al 0.15 -1.74 -4.83; Al 1.58 0.75 -4.83; Al 3.01 -3.43 -2.45; Al 4.47 -0.89 -2.45; Ti -2.77 -1.72 4.54; Ti 0.11 3.27 4.54; Ti 2.98 -1.72 4.52; Al -5.69 -0.08 -0.05; Al -2.75 -1.75 -4.84; Al 0.14 3.26 -4.84; Al 5.90 -0.03 -0.05; Al 3.02 -1.74 -4.82; Ti -4.21 0.73 4.56; Ti -2.74 3.28 4.56; Ti -5.67 1.58 2.33; Al -4.20 0.76 -4.84; Ti 4.48 0.76 4.67; Ti 5.91 1.59 2.33; Al -1.30 -4.25 -4.84; Al 5.91 1.58 -2.44; Sc 1.58 -4.25 -4.82; Sc 4.48 0.76 -4.82; Ti 1.58 -0.91 6.90; Ti 0.11 1.57 7.02; Al 0.14 -0.08 -7.20; Ti -1.31 -0.88 7.02; Ti -5.62 -1.73 4.55; Ti -7.09 -0.91 2.33; Al -7.08 -0.89 -2.44; Al -5.64 -1.75 -4.84; Ti -2.73 1.57 7.03; Al -2.75 -0.08 -7.20; Al -1.31 2.43 -7.20; Sc -1.31 -2.58 -7.23; Sc 1.58 2.42 -7.23; Al 1.58 -2.57 -7.20; Al 3.02 -0.08 -7.19; Ti 3.05 1.57 7.03; Ti 0.16 -3.43 7.03; Sc 7.37 -0.92 -2.48; Al 5.92 -1.74 -4.84; Ti -1.31 4.09 6.92; Ti -4.20 -0.91 6.92; Ti 4.47 -0.88 7.03; Al -8.49 -0.08 -0.05; Ti -7.09 0.75 4.67; Ti 7.36 0.73 4.55; Al -4.20 -2.58 -7.20; Sc 4.47 -2.58 -7.22; Al -5.64 -0.08 -7.20; Ti -5.67 1.58 7.03; Ti 5.89 1.57 7.03; Al 5.92 -0.08 -7.20; Ti 1.58 0.74 9.25; Ti 0.15 -1.74 9.25; Ti -1.31 0.76 9.45; Al 0.15 1.60 -9.59; Al -1.31 -0.93 -9.60; Sc 1.58 -0.91 -9.56; Ti 0.12 3.27 9.25; Ti -2.77 -1.74 9.25; Ti 3.01 -1.74 9.25; Ti -7.09 -0.88 7.03; Al -2.77 1.60 -9.59; Al 3.01 1.60 -9.59; Al 0.12 -3.40 -9.60; Ti -4.20 0.74 9.25; Ti -2.74 3.27 9.25; Ti 4.47 0.76 9.45; Sc -4.20 -0.91 -9.57; Al -2.74 -3.41 -9.60; Al 1.58 4.07 -9.60; Al 3.04 -3.40 -9.59; Al 4.47 -0.93 -9.60; Ti -5.63 -1.74 9.25; Al 8.80 -0.08 -7.20; Al 0.18 -0.10 11.64; Ti -7.09 0.76 9.45; Ti 7.36 0.74 9.25; Al -1.31 2.48 11.64; Al -2.80 -0.10 11.64; Al 2.98 -0.10 11.64; Sc -1.31 -2.58 11.75; Sc 1.58 2.43 11.75; Sc 7.36 -0.91 -9.57; Al -4.20 -2.53 11.64; Al 0.09 4.90 11.64; Sc -4.20 2.43 11.75; Al -5.60 -0.10 11.64; Al -2.71 4.90 11.64; Al -7.09 2.48 11.64"}, "notes_on_the_results": {"doubts": ["Some forms at the interface were set aside, since their host stayed below the clean cell's energy without the guest. So that cell isn't its own lowest form.", "A form at the interface that relaxed about 0.5 eV lower isn't counted, since in it the host took a lower form of its own, whose gain isn't in that figure."]}, "run_times": ["relaxations with the learned potential PET-MAD, which propose the guest's sites, 3 runs (108 to 120 atoms): 52 to 204 s each on 16 vCPUs (AMD EPYC, Intel Xeon).", "r²SCAN relaxation, 14 runs (108 to 120 atoms): 44 to 1,930 s each on 8 vCPUs (AMD EPYC, Intel Xeon).", "r²SCAN single point, with a search for lower electronic states, in the DFT code, 5 runs (108 to 120 atoms): 219 to 2,127 s each on 8 vCPUs (AMD EPYC, Intel Xeon).", "PBEsol stresses of the perfect crystal, for its lattice, in the DFT code (4 atoms): 5 s on 16 vCPUs (AMD EPYC).", "PBEsol single point, with a search for lower electronic states, in the DFT code, 4 runs (108 to 120 atoms): 105 to 525 s each on 8 vCPUs (AMD EPYC, Intel Xeon).", "RPBE stresses of the perfect crystal, for its lattice, in the DFT code (4 atoms): 5 s on 16 vCPUs (AMD EPYC).", "RPBE single point, with a search for lower electronic states, in the DFT code, 4 runs (108 to 120 atoms): 114 to 750 s each on 8 vCPUs (AMD EPYC, Intel Xeon).", "r²SCAN single point, with a search for lower electronic states, in the DFT code (120 atoms): 1,505 s on 16 vCPUs (AMD EPYC).", "r²SCAN single point, with a search for lower electronic states, in the DFT code, 2 runs (120 atoms): 75 to 125 s each on one H100.", "PBEsol single point, with a search for lower electronic states, in the DFT code, 2 runs (120 atoms): 44 to 59 s each on one H100.", "PBEsol single point, with a search for lower electronic states, in the DFT code (120 atoms): 39 s on one H200.", "RPBE single point, with a search for lower electronic states, in the DFT code, 2 runs (120 atoms): 57 to 61 s each on one H100.", "RPBE single point, with a search for lower electronic states, in the DFT code (120 atoms): 40 s on one H200."]}